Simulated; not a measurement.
{"formula": "Mg2Pd3Zn4", "space_group": "C2/m", "property": "plasma frequency and Fermi velocity", "method": {"name": "r²SCAN", "program": "The DFT code and BoltzTraP2 26.3.1", "known_error": "In our tests on 28 metals, its plasma frequencies missed the measured ones by 13% in the median and were mostly too high, most of all in the magnets Fe and FeSn, at 1.7 and 2.6 times the measured."}, "notes": ["BoltzTraP2 interpolated the bands from 3128 irreducible k-points. The sums over the Fermi surface are at 300 K, without spin–orbit coupling. The plasma frequency is Drude's, unscreened. All electrons are taken to have one mean free path λ, which isn't calculated. Correlations that make electrons heavier are left out."], "structure": {"cell": {"a": 9.07, "b": 3.902, "c": 8.212, "beta": 113.64}, "sites": [["Mg", "4i", 0.3368, 0, 0.772], ["Pd", "2a", 0, 0, 0], ["Pd", "4i", 0.331, 0, 0.4304], ["Zn", "4i", 0.0073, 0, 0.346], ["Zn", "4i", 0.3306, 0, 0.1092]], "relaxed_in": "r²SCAN", "starting_structure": "a calculated one from the Alexandria database"}, "values": {"plasma_frequency_eV": 6.17, "rms_fermi_velocity_1e5_m_per_s": 8.8, "resistivity_times_mean_free_path_1e-16_ohm_m2": 11.9, "lowest_plasma_frequency_eV": 5.79, "highest_plasma_frequency_eV": 6.49, "resistivity_times_mean_free_path_along_best_axis_1e-16_ohm_m2": 11.0, "resistivity_times_mean_free_path_along_worst_axis_1e-16_ohm_m2": 12.9}, "ground_state": {"method": "r²SCAN", "program": "dft", "energy_above_hull_meV_per_atom": 43, "magnetic_order": "none"}, "notes_on_the_results": {"notes": ["The plasma frequency is 6.49 eV along b, 6.22 at 2° from the normal to the ab plane and 5.79 at 2° from a, with a root mean square of 6.17. On their own k-mesh, these sums have 0.28 states per eV and atom at the Fermi level.", "The resistivity times λ is 11.0 × 10⁻¹⁶ Ω m² along b, 12.0 at 7° from [101] and 12.9 along [10−1], with a harmonic mean of 11.9."]}, "run_times": {"this_property": ["r²SCAN single point with band energies, 8 runs (9 atoms, 400 k-points): from 12 s (bands at 181 k-points) to 39 s (bands at 1,564 k-points) on 16 vCPUs, summing to 2.8 min.", "BoltzTraP2, band interpolation and Boltzmann transport, 4 runs (9 atoms): from 10 s (6 bands, 404 irreducible k-points) to 77 s (6 bands, 3,128 irreducible k-points) on 4 vCPUs (AMD EPYC), summing to 1.9 min.", "Together these used 52 vCPU-minutes."]}}